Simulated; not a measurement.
{"formula": "Zr2GeSb", "space_group": "R-3m", "property": "optical response and colour of a metal", "method": {"name": "r²SCAN", "program": "dft", "known_error": "In our tests on 21 metals, its reflectance near 633 nm missed the measured one by 4 percentage points in the median, but by 19 to 28 in copper, TiN and AuAl₂, and in an earlier test by 38 in VN."}, "notes": ["The spectrum is that of independent particles, without local fields or spin–orbit coupling. The free electrons' damping isn't calculated, but taken as 0.1 eV. The transitions between bands are smeared by 0.1 eV, and their lifetimes, which would smooth peaks and dips, are left out.", "A reflectance is a flat surface's at normal incidence, and the colour is that of its mirror reflection in daylight. They and ε are means over polarisations. The film is free-standing and has that mean ε, and the sunlight is AM1.5G. The sphere is far smaller than the wavelength, and a value for a range is a mean over photon energy. The dip is the lowest clear local minimum from 390 to 750 nm, and its place is only rough.", "The lowest plasmon is taken as the first energy at which ε₁ rises through zero with an ε₂ under 2, or under 5 if that zero is sharp. The strongest peak of energy loss can lie far higher. Over 8 eV ε₁ often grazes zero, so the plasmon can be many eV wide, and another zero could have counted. Its energy hasn't been tested against measurement."], "values": {"unscreened_plasma_energy_of_free_electrons_eV": 4.09, "least_unscreened_plasma_energy_over_polarisations_eV": 2.64, "polarisation_of_plasmon_and_onset": "across c", "lowest_plasmon_eV": 16.93, "interband_onset_eV": null, "reflectance_percent": {"450 nm": 45, "550 nm": 48, "633 nm": 49, "650 nm": 49}, "permittivity_at_633_nm": {"ε1": 7.9, "ε2": 22}, "dip_in_reflectance": {"wavelength_nm": 440, "reflectance_percent": 45}, "interband_ε2": {"0.5 eV": 9.9, "0.75 eV": 10, "1 eV": 12, "1.25 eV": 13, "1.5 eV": 18, "2 eV": 22, "3 eV": 15, "5 eV": 11}, "colour_CIELAB": {"L*": 75, "a*": 1, "b*": 3, "C*": 3}, "sunlight_absorbed_by_an_opaque_piece_percent": 51, "daylight_through_a_10_nm_film_percent": 24, "width_of_hyperbolic_range_eV": 0.1, "absorption_of_a_small_sphere_in_water_um2_per_um3": {"400 to 700 nm": 12, "700 to 1350 nm": 5.6}, "mean_interband_ε2_from_800_to_2500_nm": 12}, "structure": {"cell": {"a": 3.958, "c": 20.057}, "sites": [["Zr", "6c", 0, 0, 0.2595], ["Ge", "3a", 0, 0, 0], ["Sb", "3b", 0, 0, 0.5]], "relaxed_in": "r²SCAN", "starting_structure": "a calculated one from the Alexandria database"}, "ground_state": {"method": "r²SCAN", "program": "dft", "energy_above_hull_meV_per_atom": 35, "magnetic_order": "none"}, "notes_on_the_results": {"notes": ["The free electrons' plasma energy is 4.09 eV (4.6 across c and 2.6 along c). The plasmon is given for light polarised across c, where the crystal conducts best. That polarisation's ε₁ first rises through zero at 1.03 eV, but with an ε₂ of 12 that is too damped to count as a plasmon. The lowest zero that is sharp, or has little loss, is the plasmon at 16.93 eV.", "Up to 8 eV, the mean ε₂ of the transitions between bands has a local peak of 21 at 1.9 eV. For light polarised across c, the ε₂ of the transitions between bands is already over 1 at 0.3 eV, the lowest energy that is looked at, so no onset is given. A clear window, in which it stays under 1 just above the plasmon, is looked for only where the plasmon lies under 5 eV.", "At 633 nm, by axis, ε is 8.0 + 16i across c and 7.7 + 34i along c. Depending on the polarisation, it reflects 45% across c and 59% along c, a contrast of 15 points by the unrounded values.", "Between 0.5 and 5 eV, a small sphere of it in water absorbs with its most prominent peak at 0.99 eV, where its cross-section for each volume is 6.1 μm² per μm³ and ε is −1.3 + 12i for the polarisation that absorbs most. By 5 eV that cross-section has risen further, to 50. The sphere's plasmon needs ε₁ near −3.5 and a small ε₂.", "From 0.68 eV to 0.78 eV the crystal is hyperbolic: ε₁ is negative for one polarisation and positive for another, and in both larger in size than ε₂. The loss matters least at 0.75 eV, where ε is −17 + 14i across c and 17 + 14i along c. Its lower end is set by the positive ε₁, and just beyond it ε is 14 + 14i along c. Its upper end is set by the negative ε₁, and just beyond it ε is −13 + 13i across c."]}, "run_times": {"this_property": ["r²SCAN single point with independent-particle optics (4 atoms, 864 k-points, 64 bands, k·p interpolation between the k-points): 46 s on 4 vCPUs (Intel Xeon)."]}}